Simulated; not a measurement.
{"formula": "Ca2PdAu3", "space_group": "Pmm2", "property": "Bader charges", "method": {"name": "r²SCAN, with Bader's analysis of the density", "program": "our DFT code", "known_error": "In our tests on over 100 crystals, our DFT code's and VASP's mean charges of an element differed by 0.01 e in the median, and by about 0.3 e at most, in perchlorates, where our DFT code's match a calculation with all the electrons."}, "notes": ["Sites are numbered by element in the order of the structure's list, and are given only where an element's atoms differ by 0.05 e or more.", "A Bader charge is not an oxidation state: in a salt it's usually smaller, and in an alloy it also counts how the atoms share the space.", "Our own script averages the atoms' charges, and gives any maximum of the density on a bond between two like atoms of a non-metal or metalloid to those atoms.", "Electrons between the atoms, as in an electride, count as an atom's unless the density has a maximum there.", "The values leave out spin–orbit coupling."], "values": {"mean_charges_e": {"Ca": 1.46, "Pd": -0.65, "Au": -0.75}, "charges_of_unlike_sites_e": {"Au1": -0.74, "Au2": -0.81, "Au3": -0.71}, "mean_basin_volumes_Å3": {"Ca": 13.7, "Pd": 24.1, "Au": 27.1}}, "structure": {"cell": {"a": 3.561, "b": 4.61, "c": 8.079}, "sites": [["Ca", "1a", 0, 0, 0], ["Ca", "1b", 0, 0.5, 0.4856], ["Pd", "1c", 0.5, 0, 0.3245], ["Au", "1c", 0.5, 0, 0.6517], ["Au", "1d", 0.5, 0.5, 0.162], ["Au", "1d", 0.5, 0.5, 0.8272]], "relaxed_in": "r²SCAN", "starting_structure": "a calculated one from the Alexandria database"}, "ground_state": {"method": "r²SCAN", "program": "our DFT code", "energy_above_hull_meV_per_atom": 55, "magnetic_order": "none"}, "run_times": {"this_property": ["Our DFT code, r²SCAN single point with Bader charges (6 atoms, 640 k-points): 35 s on 4 vCPUs (AMD EPYC)."]}}